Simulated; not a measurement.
{"material": "amorphous SiO₂/largely crystalline HfO₂ with an oxide layer of 75% Nd and 25% Sm", "family": "dipole layers between amorphous silica and largely crystalline hafnia", "design": {"dopant": "Sm", "codopant": "Nd", "share": 75}, "added_cations_1e14_per_cm2": {"Nd": 5.44, "Sm": 1.81}, "method": "Learned potentials made this structure. NEP89 quenched the two films, and PET-MAD relaxed them, and then, with every mass set to 25 u, melted the middle of the stack at 5000 K, held it at 3200 K for 4.5 ps, cooled it to 1400 K in 9 ps and then to 100 K, and relaxed it. r²SCAN in our DFT code at 500 eV (PAW, Γ point, dipole correction) then relaxed it for up to 12 steps, towards 0.12 eV/Å. Atoms tagged 0 stayed where the potentials put them, and those tagged 2 moved as one body. The undoped stacks' and crystalline oxides' values were calculated beforehand in our DFT code, with the same PAW files. A threshold shift is the vacuum step of a blank, which is the same stack with a layer of HfO₂, less this stack's. The learned potential is poor for open 4f shells, so it melted La in place of Nd, and only the DFT relaxation tells the two apart. There Nd is trivalent, with its 4f electrons held in the core, so their levels are left out of the gap. The learned potential is poor for open 4f shells, so it melted Y in place of Sm, and only the DFT relaxation tells the two apart. There Sm is trivalent, with its 4f electrons held in the core, so their levels are left out of the gap.", "check_against_measurements": "This method missed its check: for six elements, differences between mean shifts were 0.32 V off, where 0.25 was allowed and predicting no change gives 0.44. That supports a large change's direction, and not its size. The other quantities are unchecked. No measured shift was compared for Nd. No measured shift was compared for Sm.", "limits": "There is no silicon channel, gate metal or fixed charge, and the layer was put at the interface by hand. The potentials have no explicit long-range electrostatics. PET-MAD's energies favour large dipoles more than r²SCAN's do, so it probably exaggerates differences between layers. The slab's free faces can set its gap. The melt's height is fixed by an assumed volume for each oxide, which the added thickness mostly repeats.", "note": "This is one small glass. Its step scatters from glass to glass by 0.6 to 1.2 V, depending on the layer, so only the mean of many is a prediction. A state's shares are as our DFT code divides it among the atoms, and another division would give other shares.", "caution": "Some of these results are doubtful; see the notes after them.", "zero_of_the_shifts": "The blank only adds HfO₂ to HfO₂, which should shift nothing, yet its vacuum step lies 0.26 ± 0.05 V from that of the stack with no layer, for an unknown cause. So the zero of these shifts is unsure by about that much, and those from the blank were mostly more negative than the measured ones.", "threshold_shift_of_all_cells_V": {"mean": -0.48, "standard_error": 0.07, "cells": 128, "mean_from_the_stack_with_no_layer": -0.215}, "r2SCAN": {"vacuum_step_hafnia_less_silica_eV": -1.188, "slab_gap_eV": 4.436, "highest_filled_state_shares": {"O": 0.95, "Si": 0.01, "Hf": 0.02, "Nd": 0.02, "Sm": 0.0}, "lowest_empty_state_shares": {"O": 0.55, "Si": 0.03, "Hf": 0.25, "Nd": 0.13, "Sm": 0.04}, "threshold_shift_V": -0.493, "largest_force_left_eV_per_angstrom": 1.092, "dopants": {"Nd": {"effective_coordination_number": 5.19, "oxygen_bond_angstrom": 2.377, "share_of_its_oxygens_on_Si": 0.62, "share_of_its_oxygens_on_Hf": 0.54}, "Sm": {"effective_coordination_number": 6.31, "oxygen_bond_angstrom": 2.338, "share_of_its_oxygens_on_Si": 0.29, "share_of_its_oxygens_on_Hf": 0.93}}, "Si_O_Si_bridges": 39, "oxygens_on_one_Si": 18, "O_O_bonds": 0}, "structure_from_the_learned_potentials": {"cell_angstrom": [10.5, 10.5, 30.0], "elements": "O O Si O O Si O Si Si O O O Si O O O O O O O O O O Si O O O O O Si Si O Si Si O O O O Si O O O O Si Si O Si Si Si O O Si Si O Si O O O Si O O O Si O Si O O Si O O O Si O O Hf O O O Hf O Hf O O O O O O Hf O O Hf O O O O O Hf O Hf O Hf O Hf O Hf Hf O Hf Hf Hf O Hf O O Hf O O Hf O Hf O Hf O O O O O O O O Hf Hf O Hf O O O O Hf O Hf O O O O Nd Sm Nd Nd O Nd O O O O Nd O O O O O Sm O Nd", "tags": "10111001000001111011110001100110010111100010001010000010110100100001101012122121121112211211112112221122221222212121212211221221111211122221121211111111111111111111", "positions_angstrom": [[5.118, 0.051, 13.452], [4.267, 9.809, 9.014], [1.702, 1.171, 11.505], [0.492, 0.167, 11.054], [2.799, 1.079, 10.318], [1.011, 0.326, 6.966], [6.202, 9.382, 7.093], [10.065, 9.771, 12.05], [4.406, 6.244, 7.435], [1.91, 1.123, 5.865], [3.037, 5.492, 7.826], [6.726, 3.792, 5.406], [10.164, 8.204, 6.854], [1.185, 6.81, 10.199], [8.902, 6.474, 14.795], [10.14, 8.65, 16.205], [9.628, 4.19, 10.552], [7.624, 4.59, 7.824], [2.516, 8.999, 10.592], [6.675, 7.67, 11.622], [0.998, 5.033, 12.111], [0.925, 2.575, 11.628], [8.337, 10.475, 8.084], [10.288, 6.881, 9.395], [7.386, 8.302, 9.132], [1.686, 4.01, 9.55], [8.615, 9.43, 11.353], [5.408, 3.419, 7.687], [9.9, 5.67, 8.389], [0.153, 10.1, 16.826], [8.714, 7.926, 15.477], [10.489, 1.35, 7.672], [3.357, 1.663, 6.392], [1.719, 7.81, 11.37], [8.288, 2.269, 6.752], [0.459, 8.406, 12.236], [2.827, 7.239, 12.377], [3.082, 3.491, 13.456], [7.897, 8.091, 10.674], [9.252, 4.658, 5.902], [2.946, 2.609, 7.673], [0.332, 9.541, 6.241], [7.809, 8.985, 14.692], [2.288, 4.052, 8.001], [7.985, 3.82, 6.434], [8.599, 2.178, 9.388], [8.3, 3.238, 10.555], [4.647, 9.438, 7.473], [2.793, 10.169, 9.521], [0.233, 6.815, 6.219], [1.908, 10.267, 8.191], [6.268, 4.406, 8.677], [8.918, 1.454, 7.99], [4.84, 5.424, 6.069], [0.729, 4.03, 10.893], [10.433, 8.205, 8.468], [1.283, 0.324, 16.002], [6.829, 3.966, 10.144], [7.622, 9.087, 7.747], [9.098, 7.006, 10.497], [4.16, 0.255, 6.619], [5.475, 5.844, 8.644], [2.868, 3.388, 16.463], [4.175, 7.852, 7.225], [10.364, 5.351, 6.857], [8.543, 8.26, 6.694], [1.026, 4.237, 7.0], [4.939, 5.791, 15.693], [0.438, 9.775, 18.461], [4.233, 2.712, 5.476], [8.124, 2.714, 12.056], [5.255, 3.833, 6.091], [2.818, 4.059, 20.65], [6.703, 0.728, 24.534], [6.784, 2.37, 20.445], [6.706, 4.227, 24.544], [1.452, 0.726, 24.535], [8.435, 4.25, 17.391], [2.748, 9.468, 24.166], [3.173, 5.9, 18.917], [9.598, 4.269, 19.236], [9.473, 2.476, 22.775], [8.072, 0.791, 20.875], [5.974, 2.785, 13.724], [5.846, 5.548, 18.841], [9.145, 7.728, 24.587], [6.751, 5.974, 22.582], [4.221, 4.206, 19.255], [5.531, 4.219, 20.963], [6.748, 9.477, 22.577], [4.223, 1.935, 13.867], [0.412, 5.771, 18.826], [5.994, 7.663, 20.785], [8.321, 6.197, 19.211], [6.752, 2.484, 22.58], [3.749, 4.772, 16.189], [1.752, 6.045, 20.402], [1.5, 5.972, 22.582], [2.75, 2.471, 24.168], [6.704, 7.729, 24.536], [9.441, 0.655, 19.402], [0.307, 4.306, 20.95], [7.999, 9.474, 24.161], [4.22, 9.47, 22.775], [0.086, 0.725, 23.061], [8.0, 2.474, 24.165], [2.997, 9.25, 18.538], [8.0, 5.974, 24.168], [2.749, 5.969, 24.17], [0.085, 7.724, 23.062], [3.893, 7.722, 24.593], [8.075, 2.22, 16.762], [3.898, 4.22, 24.594], [0.14, 2.498, 19.052], [5.334, 7.722, 23.065], [0.438, 7.801, 20.634], [4.222, 5.972, 22.782], [1.906, 9.445, 20.242], [1.452, 7.721, 24.538], [0.089, 4.225, 23.065], [8.073, 2.093, 18.81], [6.797, 9.631, 20.452], [9.144, 0.722, 24.586], [9.471, 9.476, 22.769], [4.528, 6.408, 14.277], [3.892, 0.716, 24.588], [1.502, 2.481, 22.581], [2.778, 0.889, 20.058], [0.354, 0.634, 20.902], [5.561, 0.741, 20.952], [7.204, 5.867, 17.329], [5.339, 4.224, 23.069], [1.436, 3.665, 15.798], [1.594, 2.424, 20.474], [5.452, 2.602, 18.894], [4.225, 2.474, 22.781], [1.498, 9.472, 22.579], [9.148, 4.223, 24.588], [5.334, 0.722, 23.062], [8.52, 9.293, 19.446], [6.91, 5.755, 20.568], [1.455, 4.224, 24.543], [8.086, 4.061, 20.593], [9.472, 5.974, 22.778], [8.107, 7.576, 17.005], [4.928, 8.318, 12.878], [4.455, 7.712, 18.908], [0.672, 1.884, 14.409], [7.716, 4.379, 13.716], [6.576, 1.27, 16.138], [2.179, 5.445, 13.912], [5.727, 9.565, 18.787], [6.359, 4.946, 15.671], [2.393, 0.901, 12.943], [2.976, 7.776, 20.69], [4.269, 0.715, 18.037], [8.81, 2.654, 14.895], [9.812, 0.154, 13.371], [3.628, 2.07, 15.808], [9.392, 0.652, 17.078], [5.298, 6.914, 16.8], [9.802, 7.727, 18.614], [2.928, 3.079, 18.062], [7.408, 0.661, 13.842]]}, "structure_after_r2SCAN": {"cell_angstrom": [10.5, 10.5, 30.0], "elements": "O O Si O O Si O Si Si O O O Si O O O O O O O O O O Si O O O O O Si Si O Si Si O O O O Si O O O O Si Si O Si Si Si O O Si Si O Si O O O Si O O O Si O Si O O Si O O O Si O O Hf O O O Hf O Hf O O O O O O Hf O O Hf O O O O O Hf O Hf O Hf O Hf O Hf Hf O Hf Hf Hf O Hf O O Hf O O Hf O Hf O Hf O O O O O O O O Hf Hf O Hf O O O O Hf O Hf O O O O Nd Sm Nd Nd O Nd O O O O Nd O O O O O Sm O Nd", "tags": "10111001000001111011110001100110010111100010001010000010110100100001101012122121121112211211112112221122221222212121212211221221111211122221121211111111111111111111", "positions_angstrom": [[5.001, -0.159, 13.155], [4.267, 9.809, 9.014], [1.503, 1.114, 11.42], [0.299, 0.102, 10.983], [2.698, 1.044, 10.331], [1.011, 0.326, 6.966], [6.202, 9.382, 7.093], [9.949, 9.684, 12.026], [4.406, 6.244, 7.435], [1.91, 1.123, 5.865], [3.037, 5.492, 7.826], [6.726, 3.792, 5.406], [10.164, 8.204, 6.854], [1.169, 6.792, 10.236], [8.158, 6.393, 15.078], [9.658, 8.748, 15.827], [9.559, 4.246, 10.474], [7.624, 4.59, 7.824], [2.445, 8.981, 10.575], [6.645, 7.463, 11.557], [0.889, 4.951, 12.092], [0.7, 2.51, 11.509], [8.337, 10.475, 8.084], [10.288, 6.881, 9.395], [7.386, 8.302, 9.132], [1.659, 4.005, 9.54], [8.493, 9.316, 11.37], [5.408, 3.419, 7.687], [9.9, 5.67, 8.389], [-0.22, 10.179, 16.448], [8.162, 8.006, 15.447], [10.489, 1.35, 7.672], [3.357, 1.663, 6.392], [1.72, 7.8, 11.414], [8.288, 2.269, 6.752], [0.426, 8.387, 12.254], [2.868, 7.222, 12.407], [3.303, 3.246, 12.693], [7.849, 7.988, 10.648], [9.252, 4.658, 5.902], [2.946, 2.609, 7.673], [0.332, 9.541, 6.241], [7.181, 8.794, 14.442], [2.288, 4.052, 8.001], [7.985, 3.82, 6.434], [8.599, 2.178, 9.388], [8.286, 3.246, 10.522], [4.647, 9.438, 7.473], [2.783, 10.138, 9.527], [0.233, 6.815, 6.219], [1.908, 10.267, 8.191], [6.268, 4.406, 8.677], [8.918, 1.454, 7.99], [4.84, 5.424, 6.069], [0.638, 4.01, 10.831], [10.433, 8.205, 8.468], [0.874, 0.407, 15.583], [6.803, 3.962, 10.151], [7.622, 9.087, 7.747], [9.086, 6.964, 10.476], [4.16, 0.255, 6.619], [5.475, 5.844, 8.644], [2.744, 3.243, 16.093], [4.175, 7.852, 7.225], [10.364, 5.351, 6.857], [8.543, 8.26, 6.694], [1.026, 4.237, 7.0], [5.026, 5.358, 15.426], [0.276, 9.829, 18.02], [4.233, 2.712, 5.476], [8.124, 2.666, 12.0], [5.255, 3.833, 6.091], [2.79, 4.004, 20.298], [6.667, 0.691, 24.215], [6.721, 2.362, 20.15], [6.67, 4.191, 24.225], [1.416, 0.689, 24.216], [8.555, 4.26, 17.103], [2.711, 9.432, 23.846], [3.113, 5.837, 18.562], [9.531, 4.199, 18.961], [9.437, 2.439, 22.456], [8.009, 0.802, 20.568], [5.805, 2.488, 13.495], [5.803, 5.486, 18.461], [9.108, 7.691, 24.268], [6.715, 5.938, 22.263], [4.178, 4.158, 18.893], [5.457, 4.184, 20.623], [6.712, 9.441, 22.258], [3.998, 1.635, 13.508], [0.373, 5.698, 18.542], [5.943, 7.638, 20.439], [8.268, 6.132, 18.888], [6.716, 2.448, 22.261], [3.603, 4.644, 15.77], [1.715, 5.993, 20.062], [1.464, 5.935, 22.263], [2.714, 2.435, 23.849], [6.668, 7.692, 24.217], [9.371, 0.671, 19.101], [0.286, 4.248, 20.65], [7.963, 9.438, 23.842], [4.184, 9.434, 22.456], [0.05, 0.689, 22.742], [7.964, 2.437, 23.846], [2.902, 9.263, 18.116], [7.964, 5.938, 23.848], [2.712, 5.933, 23.851], [0.049, 7.688, 22.742], [3.857, 7.685, 24.273], [7.607, 2.302, 16.583], [3.862, 4.183, 24.275], [0.116, 2.45, 18.744], [5.298, 7.685, 22.746], [0.421, 7.776, 20.311], [4.186, 5.936, 22.463], [1.889, 9.431, 19.866], [1.416, 7.685, 24.218], [0.053, 4.188, 22.746], [8.063, 2.202, 18.573], [6.736, 9.616, 20.141], [9.108, 0.686, 24.267], [9.435, 9.439, 22.45], [5.008, 5.749, 13.878], [3.856, 0.68, 24.269], [1.466, 2.445, 22.262], [2.761, 0.857, 19.716], [0.32, 0.595, 20.572], [5.506, 0.738, 20.646], [7.302, 5.82, 16.969], [5.303, 4.188, 22.75], [1.412, 3.598, 15.272], [1.556, 2.372, 20.162], [5.458, 2.578, 18.488], [4.189, 2.438, 22.462], [1.462, 9.436, 22.259], [9.112, 4.186, 24.269], [5.298, 0.686, 22.743], [8.49, 9.285, 19.256], [6.828, 5.723, 20.214], [1.419, 4.188, 24.224], [8.024, 4.059, 20.34], [9.436, 5.938, 22.459], [7.71, 7.815, 17.016], [5.173, 8.077, 13.077], [4.445, 7.686, 18.463], [0.187, 1.964, 14.12], [7.224, 4.172, 13.46], [6.251, 1.077, 15.994], [2.555, 5.115, 13.461], [5.679, 9.631, 18.47], [6.244, 4.304, 15.766], [2.066, 0.846, 12.907], [2.947, 7.775, 20.285], [4.25, 0.716, 17.663], [8.451, 2.531, 14.744], [9.549, 0.048, 13.32], [3.501, 1.938, 15.459], [9.038, 0.706, 16.804], [5.318, 6.693, 16.255], [9.758, 7.717, 18.305], [2.862, 3.011, 17.688], [7.187, 0.6, 13.745]]}, "notes_on_the_results": {"known_limit": "Where our DFT code holds a lanthanide's 4f shell in the core, it uses pslibrary's PAW files with an added f projector. That projector was set by agreement with VASP, so a repeat in VASP isn't wholly independent. "}, "run_times": ["melt and quench of 2 cells with the learned potential PET-MAD, 64 runs (164 atoms): 2,916 to 4,838 s each on 4 vCPUs (AMD EPYC, Intel Xeon).", "r²SCAN relaxation in our DFT code, 128 runs (164 atoms): 154 to 1,115 s each on 16 vCPUs (AMD EPYC, Intel Xeon).", "HSE06 single point in our DFT code, 4 runs (164 atoms): 474 to 1,267 s each on 16 vCPUs (AMD EPYC, Intel Xeon)."]}